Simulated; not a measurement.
{"formula": "TaW", "space_group": "Fd-3m", "property": "thermal expansion", "method": {"name": "the quasi-harmonic approximation to first order (Grüneisen's relation), by finite displacements in r²SCAN", "program": "The DFT code for the forces and stresses, with our own scripts for the phonons and their sums", "known_error": "In our test of r²SCAN on 24 metals, mostly elements, the mean coefficient near 300 K was typically 10% from the measured one, and nine in ten were within 27%."}, "notes": ["The phonons are frozen waves at 3 special wavevectors, in supercells of up to 16 atoms, with the crystal pulled and pushed by up to 0.8%.", "The modes and the stiffness are kept as at 0 K, so above 300 K a real crystal's coefficient usually rises further than these do.", "The full quasi-harmonic approximation, which lets the crystal soften as it swells and here, as a simplification, takes each frequency as a straight line in the strain, is no surer than the first order.", "In our test, a finer set of wavevectors typically moved the Grüneisen parameter of a group of modes by under 0.1, but by up to 0.4, and its mean frequency by up to 6%.", "The listed modes are at the volume of 0 K, and their Grüneisen parameters are for pressure from all sides. A single mode's is less sure than a group's, above all at a low frequency.", "Left out are defects, melting and other changes of phase, and any anharmonicity beyond the modes' shift with strain.", "A mean coefficient is over the directions, and at one temperature unless a range is named. The bulk moduli are Reuss's bound. Those at 0 and 300 K are the static lattice's at those temperatures' volumes, so they have only the softening that comes from swelling. The modes are grouped by frequency, and their Grüneisen parameters are weighted by heat capacity. Those, the thermal pressures and any compliances are at the volume of 0 K with zero-point motion, and the mean coefficient is the thermal pressure over three times the modulus there.", "Wavevectors q are in the reciprocal axes of the conventional cell.", "The values leave out spin–orbit coupling."], "values": {"mean_linear_expansion_at_300_K_1e-6_per_K": 5.5, "mean_linear_expansion_by_temperature_1e-6_per_K": {"100 K": 3.9, "200 K": 5.2, "300 K": 5.5, "400 K": 5.6, "500 K": 5.7, "700 K": 5.8, "1000 K": 6.0, "1300 K": 6.1}, "mean_linear_expansion_from_300_to_1000_K_1e-6_per_K": 5.8, "fully_quasi_harmonic_expansion_at_300_K_1e-6_per_K": 5.6, "electrons_part_of_expansion_1e-6_per_K": 0.1, "mean_gruneisen_parameter_at_300_K": 1.75, "mean_frequency_by_third_of_the_modes_cm-1": {"lowest": 111, "middle": 149, "highest": 186}, "gruneisen_parameter_by_third_of_the_modes": {"lowest": 1.6, "middle": 1.7, "highest": 2.0}, "part_of_mean_expansion_by_third_of_the_modes_1e-6_per_K": {"lowest": 1.7, "middle": 1.7, "highest": 2.0}, "thermal_pressure_at_300_K_MPa_per_K": 4.2, "zero_point_swelling_percent_of_volume": 0.18, "volume_at_300_K_Å3_per_atom": 16.85, "density_at_300_K_g_per_cm3": 17.97, "static_bulk_modulus_GPa": 258, "bulk_modulus_at_0_K_GPa": 256, "bulk_modulus_at_300_K_GPa": 253, "heat_capacity_at_constant_pressure_at_300_K_J_per_K_mol_atoms": 24.6, "specific_heat_at_300_K_J_per_g_K": 0.135, "electrons_part_of_heat_capacity_J_per_K_mol_atoms": 0.5, "calculated_wavevectors": [{"at": "q = (1/2, 0, 0)", "percent_of_zone": 25.0, "modes_as_cm-1_and_gruneisen_parameter": [[52, 2.3], [52, 2.3], [118, 1.7], [145, 1.4], [145, 1.4], [150, 2.0], [154, 1.8], [173, 2.1], [173, 2.1], [185, 1.8], [194, 1.94], [194, 1.94]]}, {"at": "q = (1/2, 1/2, 0)", "percent_of_zone": 50.0, "modes_as_cm-1_and_gruneisen_parameter": [[85, 1.7], [93, 1.3], [138, 1.3], [139, 1.3], [144, 2.1], [144, 1.9], [149, 1.8], [157, 1.5], [170, 1.79], [190, 1.99], [192, 1.87], [195, 2.06]]}, {"at": "W", "percent_of_zone": 25.0, "modes_as_cm-1_and_gruneisen_parameter": [[127, 1.6], [127, 1.6], [130, 1.7], [130, 1.7], [137, 1.5], [137, 1.5], [143, 1.3], [143, 1.3], [180, 2.22], [180, 2.22], [191, 2.01], [191, 2.01]]}]}, "structure": {"origin_choice": 2, "cell": {"a": 6.449}, "sites": [["Ta", "8a", 0.125, 0.125, 0.125], ["W", "8b", 0.375, 0.375, 0.375]], "relaxed_in": "r²SCAN", "starting_structure": "an ordered model of a disordered alloy, made by putting other elements into a structure from the Materials Project or the Crystallography Open Database and relaxing it with the learned potential PET-OMat"}, "ground_state": {"method": "r²SCAN", "program": "dft", "energy_above_hull_meV_per_atom": 39, "magnetic_order": "none"}, "notes_on_the_results": {"notes": ["The wavevectors were chosen by the learned potentials PET-OMAD and PET-MAD, which give 5.9 and 6.5 × 10⁻⁶/K for the mean coefficient, on structures that the potentials relaxed and DFT didn't. In our tests such a set typically missed a denser one's mean coefficient by 1%, and one time in ten by 4%.", "No mode at these wavevectors has a negative Grüneisen parameter.", "In DFT the crystal has no imaginary mode at the wavevectors that were calculated for these numbers, near the volume that zero-point motion gives it. The electrons are smeared by 0.25 eV, which can hide an instability that comes from states near the Fermi level. The crystal is stable throughout the zone in the learned potentials PET-OMAD, PET-MAD and PET-OMat, on structures that the potentials relaxed and DFT didn't.", "A separate calculation of its harmonic spectrum, by frozen waves, found no imaginary mode at its own wavevectors.", "The remaining notes are on the crystal's structure and ground state.", "The crystal lies 39 meV per atom above another structure of this formula, one from OQMD in space group Imma."]}, "run_times": {"this_property": ["The learned potential PET-OMAD, relaxation, and quasi-harmonic phonons in supercells (4-atom unit cell): 31 s on 4 vCPUs (Intel Xeon).", "The learned potential PET-MAD, relaxation, and quasi-harmonic phonons in supercells (4-atom unit cell): 59 s on 4 vCPUs (AMD EPYC).", "The learned potential PET-OMat, relaxation, and quasi-harmonic phonons in supercells (4-atom unit cell): 44 s on 4 vCPUs (AMD EPYC).", "r²SCAN single point, 6 runs (4 atoms, 13×13×13 k-mesh): 6 to 10 s each on 4 vCPUs (AMD EPYC), summing to 46 s.", "r²SCAN single point, 8 runs (16 atoms): from 14 s (96 k-points) to 20 s (120 k-points) on 16 vCPUs (AMD EPYC), summing to 2.3 min.", "Together these used 49 vCPU-minutes."]}}